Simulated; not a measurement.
{"formula": "YAu3Si2", "space_group": "C2/m", "property": "plasma frequency and Fermi velocity", "method": {"name": "r²SCAN", "program": "The DFT code and BoltzTraP2 26.3.1", "known_error": "In our tests on 28 metals, its plasma frequencies missed the measured ones by 13% in the median and were mostly too high, most of all in the magnets Fe and FeSn, at 1.7 and 2.6 times the measured."}, "notes": ["BoltzTraP2 interpolated the bands from 1938 irreducible k-points. The sums over the Fermi surface are at 300 K, without spin–orbit coupling. The plasma frequency is Drude's, unscreened. All electrons are taken to have one mean free path λ, which isn't calculated. Correlations that make electrons heavier are left out."], "structure": {"cell": {"a": 15.784, "b": 4.306, "c": 7.372, "beta": 115.23}, "sites": [["Y", "4i", 0.1479, 0, 0.0725], ["Au", "4i", 0.0453, 0, 0.3577], ["Au", "4i", 0.3185, 0, 0.6018], ["Au", "4i", 0.3681, 0, 0.2412], ["Si", "4i", 0.1891, 0, 0.6927], ["Si", "4i", 0.4914, 0, 0.8355]], "relaxed_in": "r²SCAN", "starting_structure": "a calculated one from the Alexandria database"}, "values": {"plasma_frequency_eV": 3.73, "rms_fermi_velocity_1e5_m_per_s": 5.54, "resistivity_times_mean_free_path_1e-16_ohm_m2": 21.5, "lowest_plasma_frequency_eV": 2.98, "highest_plasma_frequency_eV": 4.76, "resistivity_times_mean_free_path_along_best_axis_1e-16_ohm_m2": 14.4, "resistivity_times_mean_free_path_along_worst_axis_1e-16_ohm_m2": 29.6}, "ground_state": {"method": "r²SCAN", "program": "dft", "energy_above_hull_meV_per_atom": 27, "magnetic_order": "none"}, "notes_on_the_results": {"notes": ["The plasma frequency is 4.76 eV along b, 3.21 at 11° from [10−1] and 2.98 at 31° from the normal to the ab plane, with a root mean square of 3.73. On their own k-mesh, these sums have 0.33 states per eV and atom at the Fermi level.", "The resistivity times λ is 14.4 × 10⁻¹⁶ Ω m² along b, 27.5 at 22° from [10−1] and 29.6 at 21° from [101], with a harmonic mean of 21.5."]}, "run_times": {"this_property": ["r²SCAN single point with band energies, 8 runs (12 atoms, 192 k-points): from 17 s (bands at 112 k-points) to 61 s (bands at 969 k-points) on 16 vCPUs, summing to 4.5 min.", "BoltzTraP2, band interpolation and Boltzmann transport, 4 runs (12 atoms, 6 bands): from 3 s (112 irreducible k-points) to 16 s (1,938 irreducible k-points) on 4 vCPUs (Intel Xeon), summing to 29 s.", "Together these used 75 vCPU-minutes."]}}